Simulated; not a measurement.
{"formula": "Zr3CS3", "space_group": "P2_1/m", "property": "electric field gradients and quadrupole couplings", "method": {"name": "r²SCAN", "program": "dft", "known_error": "In our tests on 74 crystals, 83 quadrupole couplings of various elements lay typically 10% from the measured ones, and within 25% four times in five, though small ones can be far off."}, "notes": ["The gradients are for atoms at rest. Vzz is the tensor's principal value of largest size. A coupling is the size of eQVzz/h, for the isotope's tabulated quadrupole moment Q (Stone, IAEA, INDC(NDS)-0833, 2021). A site's number counts its element's sites in the structure's order."], "caution": "Some of these results are doubtful; see the notes after them.", "structure": {"cell": {"a": 7.243, "b": 3.526, "c": 10.055, "beta": 91.32}, "sites": [["Zr", "2e", 0.1, 0.25, 0.3876], ["Zr", "2e", 0.1249, 0.25, 0.8548], ["Zr", "2e", 0.6651, 0.25, 0.3749], ["C", "2e", 0.1241, 0.25, 0.6262], ["S", "2e", 0.1312, 0.25, 0.1267], ["S", "2e", 0.6223, 0.25, 0.6294], ["S", "2e", 0.626, 0.25, 0.1256]], "relaxed_in": "r²SCAN", "starting_structure": "a calculated one from the Alexandria database"}, "values": {"sites": {"Zr1": {"Vzz_1e21_V_per_m2": -2.3, "asymmetry": 0.17, "isotope": "91Zr", "quadrupole_coupling_size_MHz": 9.77, "highest_NQR_line_MHz": 2.92}, "Zr2": {"Vzz_1e21_V_per_m2": 4.05, "asymmetry": 0.4, "isotope": "91Zr", "quadrupole_coupling_size_MHz": 17.2, "highest_NQR_line_MHz": 5.02}, "Zr3": {"Vzz_1e21_V_per_m2": -5.06, "asymmetry": 0.12, "isotope": "91Zr", "quadrupole_coupling_size_MHz": 21.5, "highest_NQR_line_MHz": 6.45}, "C": {"Vzz_1e21_V_per_m2": 0.12, "asymmetry": 0.35}, "S1": {"Vzz_1e21_V_per_m2": 3.43, "asymmetry": 0.04, "Vzz_axis": "along c (towards a neighbouring Zr)", "isotope": "33S", "quadrupole_coupling_size_MHz": 5.75, "highest_NQR_line_MHz": 2.88}, "S2": {"Vzz_1e21_V_per_m2": -3.94, "asymmetry": 0.35, "Vzz_axis": "along c (towards a neighbouring Zr)", "isotope": "33S", "quadrupole_coupling_size_MHz": 6.61, "highest_NQR_line_MHz": 3.37}, "S3": {"Vzz_1e21_V_per_m2": 0.62, "asymmetry": 0.27, "Vzz_axis": "at 64° to its shortest bond (to Zr)", "isotope": "33S", "quadrupole_coupling_size_MHz": 1.04, "highest_NQR_line_MHz": 0.527}}}, "ground_state": {"method": "r²SCAN", "program": "dft", "energy_above_hull_meV_per_atom": 13, "magnetic_order": "none"}, "notes_on_the_results": {"notes": ["By Löwdin's projections, S1's p orbital along the axis of Vzz holds 1.52 electrons, and the two across it 1.57 each on average; S2's p orbital along the axis of Vzz holds 1.61 electrons, and the two across it 1.55 each on average; S3's p orbital along the axis of Vzz holds 1.52 electrons, and the two across it 1.53 each on average. These counts move charge from anions to cations, so they compare only between sites with like neighbours, and to about 0.03 electron. In our tests an imbalance of under 0.2 electron followed the gradient poorly.", "At Zr1, Zr2, Zr3 and C, a coarser mesh of k-points may change the gradient by up to a quarter, or by 0.04 × 10²¹ V/m² where it is small."]}, "run_times": {"this_property": ["r²SCAN single point with electric field gradients, 2 runs (14 atoms): 11 s (336 k-points) and 20 s (720 k-points) on 16 vCPUs (AMD EPYC).", "r²SCAN single point (14 atoms, 336 k-points): 17 s on 16 vCPUs (AMD EPYC).", "Together these used 13 vCPU-minutes."]}}